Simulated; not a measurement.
{"step": "Si2H6* → SiH3SiH2* + H*", "covered_by": "I*, 8 in the cell, or 5.9 a nm²", "face": "C54-TiSi₂(111)", "about": "Part of a network of reactions for the thermal atomic layer deposition of TiSi2 on itself. The slab was cut from the crystal at rev-vdW-DF2's lattice (a = 4.805, b = 8.267, c = 8.541 Å), and is 6.9 Å thick, with its lowest 42% of atoms held and Si outermost. In rev-vdW-DF2 it had the lowest surface energy of 26 endings of 9 low-index faces that aren't polar, each in its smallest cell, at chemical potentials midway between those of the film's equilibria with its two neighbouring solids. In rev-vdW-DF2's tests of this slab with Cl, CO and an adatom, a finer k-mesh than the energies' moved an energy of adsorption by up to 0.01 eV (1.1%), a wider cell (where the site was the same) by 0.006 eV (0.5%), and more held layers by 0.04 eV (3.5%), where the percentages are of those energies' mean size. The film is taken to be this form of the crystal, though it may grow in another, or be amorphous.", "method": "Plane-wave PAW DFT in our DFT code. rev-vdW-DF2 made the structures and vibrations, from starts that learned potentials proposed, and r²SCAN+rVV10, optB88-vdW and RPBE are single points on those structures. optB88-vdW is close kin to rev-vdW-DF2, so their agreement shows little. RPBE has no dispersion, so it binds large fragments too weakly, to the slab and to each other. A star marks what is adsorbed. Energies are electronic, with no zero-point energy unless they say so. PET-MAD ran with D3 dispersion. The slab is Ti24Si48, with its lowest 30 atoms held, in a cell of 1.36 nm² by 25 Å, with a dipole correction. Its k-mesh is 2×2 shifted for structures and 3×3 for energies, which are extrapolated from a Gaussian smearing of 0.2 eV. Each energy had a search for lower electronic states. rev-vdW-DF2's also tested for a magnet, and the other methods have spin only where it found one. In a bond or a structure the slab's atoms are marked (s) and the layer's (l), and z is from the slab's highest atom under the layer alone. Atoms count as bonded within 1.22 times the sum of their covalent radii plus 0.1 Å, and hollows of different stacking aren't told apart. Wavenumbers are with the slab held still, so by the reduced mass the stretch of a bond to one of its atoms is too low, by up to about half where that atom is much the lighter. The layer is held still too, so the stretch of a heavy atom's bond to one of its light atoms can be several times too low. The layer's copies are spectators, and whatever the equation names is added to them. Every structure has that same count, which stay whole on the slab but are arranged anew, and its energy is taken against the layer alone, as its own search arranged it, which needn't be the lowest way. What is added can squeeze the spectators into the rest of a small cell, which can cost more than on a wide face at this coverage. Only a metal atom that is added, bare or in a complex, may bond to spectators, and not if one of its ligands is their like. Any other bond to one counts as another species, and so as another step. Whether such a layer would form, or last at a process's temperature, isn't tested here. Each reactant and product is at its lowest found, in a cell of its own with the whole layer. But Si2H6* was sought by landing the free molecule, so a lower form may lie behind a barrier. A path may pass through such a form, and the values still count from the given one.", "the_layer_alone_in_rev-vdW-DF2": {"copies_by_their_bonds": {"I to 1 Si and 1 Ti": 6, "I to 1 Si": 2}}, "search": "The learned potential PET-MAD began 18 scans and 40 guesses with the bonds half made, tried tops in 112 further arrangements of the spectators, and refined the lowest. DFT tried 2 of its lowest paths, and a lower one may exist. Moves between sites, of the spectators too, are taken to be faster than the step.", "known_errors": ["Against 15 barriers of small molecules on Ru, Rh, Ir and NiAl, derived from measurements (three are those of functionals that match molecular beams, one of them RPBE), the mean absolute error was 0.41 eV (46% of the mean size) in rev-vdW-DF2, 0.50 (55%) in r²SCAN+rVV10, 0.35 (39%) in optB88-vdW and 0.16 (18%) in RPBE. On average rev-vdW-DF2 put the 7 from the gas 0.56 eV (77%) too low, the 5 splittings on the surface 0.29 eV (31%) too low and the 3 recombinations 0.28 eV (22%) too high. In rev-vdW-DF2, 29 differences between them of over 0.2 eV (0.87 on average) were 58% off, and 86% had the right sign. So rev-vdW-DF2 missed our pass mark (0.2 eV and 25%, with differences under 50% off and 85% right in sign). RPBE met it. Trends between faces are barely tested. No measured case had a halogen, a precursor or a large ligand, or was on Mo or a silicide.", "That check is of clean faces. Among spectators only two values were checked, water's binding among O on Ru and CO's barrier to burning among O on Rh (with 0.44 of a layer, against the measured 0.5), and the mean absolute error was 0.18 eV (20% of the mean size) in rev-vdW-DF2, 0.33 (37%) in r²SCAN+rVV10, 0.18 (21%) in optB88-vdW and 0.27 (30%) in RPBE. These are too few for a pass.", "A lower arrangement may exist. A fragment that is no step's reactant has seldom had such a start.", "Of 161 random states and tops on covered faces, a search twice as long from another seed found one lower by over 0.1 eV for 29 (18%), by 1.12 eV at most, and only a higher one for 25. It found one for 1 of the 2 that had none.", "In 14 random cases with no spin in the narrower cells, VASP's r²SCAN+rVV10 gave the saddles' heights over their two ends within 0.008 eV of this program's on average (1.0% of their mean size), and 0.04 eV at worst."], "outcome": "The top is a saddle that was converged on DFT's forces, with a negative curvature along its mode. DFT relaxations from its two sides gave the structures before and after it. Those could stop at 0.05 eV/Å, so either may be a shelf and no true minimum.", "top_above_the_reactants_eV": {"covered": {"rev-vdW-DF2": 0.62, "r²SCAN+rVV10": 0.64, "optB88-vdW": 0.76, "RPBE": 1.09, "range": "0.47 eV, 60% of their mean size (0.14 eV without RPBE)"}, "clean": {"rev-vdW-DF2": 0.05, "r²SCAN+rVV10": 0.05, "optB88-vdW": 0.04, "RPBE": 0.0}}, "top_above_the_free_molecule_eV": {"covered": {"rev-vdW-DF2": 0.24, "r²SCAN+rVV10": 0.31, "optB88-vdW": 0.25, "RPBE": 1.47, "range": "1.23 eV, 217% of their mean size (0.07 eV without RPBE)", "signs": "agree"}, "clean": {"rev-vdW-DF2": -0.53, "r²SCAN+rVV10": -0.56, "optB88-vdW": -0.48, "RPBE": 0.22}}, "top_above_the_products_eV": {"covered": {"rev-vdW-DF2": 0.84, "r²SCAN+rVV10": 0.81, "optB88-vdW": 0.81, "RPBE": 0.52, "range": "0.32 eV, 43% of their mean size (0.03 eV without RPBE)"}, "clean": {"rev-vdW-DF2": 0.38, "r²SCAN+rVV10": 0.41, "optB88-vdW": 0.38, "RPBE": 0.34}}, "reaction_energy_eV": {"covered": {"rev-vdW-DF2": -0.22, "r²SCAN+rVV10": -0.18, "optB88-vdW": -0.06, "RPBE": 0.57, "range": "0.79 eV, 307% of their mean size (0.16 eV without RPBE)", "signs": "differ, but only by RPBE's"}, "clean": {"rev-vdW-DF2": -0.33, "r²SCAN+rVV10": -0.36, "optB88-vdW": -0.34, "RPBE": -0.34}}, "rise_of_the_top_from_the_clean_face_eV": {"rev-vdW-DF2": 0.77, "r²SCAN+rVV10": 0.87, "optB88-vdW": 0.73, "RPBE": 1.25, "range": "0.52 eV, 57% of their mean size (0.14 eV without RPBE)", "signs": "agree"}, "rates": {"about": "By transition-state theory, at kT/h over the highest in free energy of the top and the two sides, with no tunnelling, diffusion or count of equivalent paths. Where two fragments meet, a constant is per site, and is to be multiplied by both coverages. The adsorbate's atoms vibrate harmonically on a rigid slab, with imaginary modes and those under 50 cm⁻¹ raised to that, which understates the entropy of what is loosely bound. They leave out the layer's own vibrations and the entropy of its arrangements.", "°C": [200, 300, 400], "forward": {"rev-vdW-DF2_zero_point_change_to_the_top_eV": -0.08, "rev-vdW-DF2_prefactor_over_the_top_at_300_°C_per_s": "1.5e+11", "log10_rate_constant_per_s": {"rev-vdW-DF2": [5.4, 6.4, 7.1], "r²SCAN+rVV10": [5.3, 6.3, 7.0], "optB88-vdW": [4.0, 5.2, 6.1], "RPBE": [0.4, 2.3, 3.6], "range": [5.0, 4.1, 3.5], "range_without_RPBE": [1.4, 1.2, 1.0]}}, "backward": {"rev-vdW-DF2_zero_point_change_to_the_top_eV": -0.09, "rev-vdW-DF2_prefactor_over_the_top_at_300_°C_per_s": "1.3e+13", "log10_rate_constant_per_s": {"rev-vdW-DF2": [5.1, 6.6, 7.6], "r²SCAN+rVV10": [5.4, 6.8, 7.8], "optB88-vdW": [5.4, 6.8, 7.8], "RPBE": [8.5, 9.4, 10.0], "range": [3.4, 2.8, 2.4], "range_without_RPBE": [0.3, 0.2, 0.2]}}, "from_the_gas": {"about": "Of an ideal gas that is trapped at every collision, and then either leaves or takes this step, on 15 sites a nm². It assumes a free way to where the path begins, which may be a ready hole in the layer, so the real chance may be orders of magnitude lower.", "collisions_per_site_and_s_at_10_Pa": [10000.0, 9300.0, 8600.0], "log10_chance_per_collision_if_the_way_in_is_free": {"rev-vdW-DF2": [-6.1, -5.6, -5.2], "r²SCAN+rVV10": [-6.8, -6.2, -5.8], "optB88-vdW": [-6.3, -5.7, -5.3], "RPBE": [-19.2, -16.4, -14.4], "range": [13.1, 10.8, 9.2], "range_without_RPBE": [0.7, 0.6, 0.6]}}}, "in_rev-vdW-DF2": {"apart": {"Si2H6*": "it lies clear of the slab", "H*": "H to 1 Si", "SiH3SiH2*": "Si to 1 Si and 1 Ti; H to 1 Ti"}, "along_the_path": {"before": {"eV_against_the_top_on_the_structures_mesh": -0.15, "parting_Si1–H4_Å": 1.55, "bonded": "no bond to the slab"}, "top": {"eV_against_the_top_on_the_structures_mesh": 0.0, "parting_Si1–H4_Å": 1.84, "bonded": "Si to 1 Si and 1 Ti; H to 1 Ti"}, "after": {"eV_against_the_top_on_the_structures_mesh": -0.2, "parting_Si1–H4_Å": 2.59, "bonded": "Si to 1 Si and 1 Ti; H to 1 Si; H to 1 Si and 1 Ti"}}, "at_the_top": {"bonds_to_the_slab_Å": {"Si1–Si(s)": [2.59], "Si1–Ti(s)": [2.78], "H4–Ti(s)": [1.87]}, "own_bonds_Å": {"Si1–H2": 1.5, "Si1–H3": 1.54, "Si1–H4": 1.84, "Si1–Si5": 2.37, "Si5–H6": 1.5, "Si5–H7": 1.49, "Si5–H8": 1.49}, "bader_charge_e": -0.23, "bader_charges_e": {"Si1": 1.33, "H2": -0.62, "H3": -0.62, "H4": -0.42, "Si5": 2.03, "H6": -0.64, "H7": -0.65, "H8": -0.64}, "work_function_eV": {"the_layer_alone": 4.99, "with_it": 5.04}, "wavenumbers_cm-1": "448i 58 89 153 166 188 210 340 405 455 478 627 687 717 810 826 896 916 1314 1887 2101 2116 2169 2189", "to_the_nearest_spectators_Å": ["H2–I(l) 2.99", "H7–I(l) 3.23", "H3–I(l) 3.40"], "structure_Å": "Si1 0.00 0.00 1.42; H2 -1.15 0.96 1.41; H3 -0.69 -1.35 1.71; H4 1.44 -0.38 0.34; Si5 0.90 0.39 3.58; H6 -0.39 0.69 4.29; H7 1.79 1.58 3.69; H8 1.52 -0.81 4.19; Ti(s) 0.71 0.27 -1.26; Si(s) -0.92 -1.49 -0.49; I(l) -0.91 3.93 1.21; I(l) 3.22 3.53 1.56; I(l) -2.62 -4.14 1.55"}}, "notes": ["Si2H6* is bound differently on the clean face (Si to 1 Si and 1 Ti; H to 1 Si and 1 Ti), so the two faces' values are of unlike states.", "In RPBE the reactant lies above the free molecule at this structure, so barriers and rates from that state mean little there."], "doubts": ["The barrier to getting through the layer from the gas has no estimate here, and may be what limits this step.", "Some of these results are doubtful; see the notes after them."], "notes_on_the_results": {"doubts": ["In rev-vdW-DF2 2 of 5 starts of Si2H6* on the clean face didn't stay as they were. The lowest of those became SiH3SiH2* + H*, 0.02 eV below the given state, which may be short-lived.", "H*, with the layer, moves an atom of the slab by about 1.15 Å, so it doesn't simply lie on the face as that was cut.", "The top, with the layer, moves an atom of the slab by about 0.77 Å, so it doesn't simply lie on the face as that was cut."]}, "run_times": ["a search for a fragment's layers with the learned potential PET-MAD (90 atoms): 1,979 s on 16 vCPUs (AMD EPYC).", "anneals by molecular dynamics, and relaxations with a learned potential, and not DFT (80 atoms): 102 s on one shared H100.", "relaxations with a learned potential, and not DFT (80 atoms): 1 s on one shared H100.", "rev-vdW-DF2 relaxation of a slab in our DFT code, 5 runs (80 atoms): 59 to 115 s each on 16 vCPUs (AMD EPYC, Intel Xeon).", "rev-vdW-DF2 single point on a slab in our DFT code, with a search for lower electronic states, 4 runs (80 to 88 atoms): 37 to 368 s each on 16 vCPUs (AMD EPYC).", "a search for a fragment's poses with the learned potential PET-MAD (80 atoms): 400 s on 16 vCPUs (AMD EPYC).", "a search for a step's saddles with the learned potential PET-MAD, 2 runs (80 to 88 atoms): 643 to 1,975 s each on 16 vCPUs (AMD EPYC).", "a search for a fragment's poses among spectators with the learned potential PET-MAD (88 atoms): 1,280 s on 16 vCPUs (Intel Xeon).", "rev-vdW-DF2 search for a saddle and its ends in our DFT code, with the learned potential PET-MAD choosing the steps (88 atoms): 1,001 s on 16 vCPUs (Intel Xeon).", "r²SCAN+rVV10 single point on a slab in our DFT code, with a search for lower electronic states, 2 runs (80 to 88 atoms): 123 to 346 s each on 16 vCPUs (AMD EPYC, Intel Xeon).", "optB88-vdW single point on a slab in our DFT code, with a search for lower electronic states, 2 runs (80 to 88 atoms): 45 to 151 s each on 16 vCPUs (AMD EPYC, Intel Xeon).", "RPBE single point on a slab in our DFT code, with a search for lower electronic states, 2 runs (80 to 88 atoms): 39 to 40 s each on 16 vCPUs (AMD EPYC, Intel Xeon).", "rev-vdW-DF2 force constants of an adsorbate by finite differences in our DFT code, 2 runs (88 atoms): 523 to 559 s each on 16 vCPUs (AMD EPYC, Intel Xeon)."]}